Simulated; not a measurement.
{"film": "amorphous Si₄O₅N₂", "guest": "Hf", "charge": "+1", "method": "Plane-wave PAW DFT in our DFT code, at Γ, in fixed periodic cells with one added atom of the guest. Many starts were proposed by a learned potential, and r²SCAN found every structure here, with a cutoff of 330 eV, coarse grids and a held total spin. Energies are single points at those structures, with a free spin and the program's search for lower electronic states, in r²SCAN, r²SCAN+rVV10 and PBEsol at 570 eV, and in HSE06 and DD-PBE0 at 510 eV. (The cutoffs are smooth, and the program's warnings quote their upper ends, 10% higher.) Another method may prefer another site, spin or path than r²SCAN's. DD-PBE0 is PBE0 with 1/ε∞ of exact exchange, here 0.39. A full shell with a wide gap was tested for a magnetic state only in r²SCAN. There is no spin–orbit coupling, and no thermal or zero-point term. A cell's highest filled and lowest empty Kohn–Sham levels are given where they lie at the guest, shifted for its images, which can put them outside the gap.", "cells": "The film is modelled by 6 periodic cells, with no surface, which were chosen from 32 for a low energy, a wide gap and few dangling bonds. First learned NEP potentials quenched them from the melt at a median rate of about 4 K/ps and a chosen density, with springs against gas molecules, and the learned PET-MAD-S 1.6 annealed those. r²SCAN, in an earlier build of our DFT code, then aged each by keeping whichever of over 100 local disturbances lowered it, and r²SCAN+rVV10 relaxed it to zero stress. This record uses 2 of them.", "check_against_measurements": "This film and charge haven't been checked. In the method's main check, which it missed, singly charged ions' barriers in SiO₂ and As₂Se₃ were about a quarter too low. Six looser comparisons were from 56% too low to 31% too high, and four disputed or doubtful measurements were missed by factors of 2 to 9.", "known_errors": "Cells' barriers scatter by a median 21% of their mean. A missed chain leaves a barrier too high, and a missed site too low. Searched twice as hard from another seed, 11 barriers under 2.8 eV moved by a mean of 7% (37% at worst). Higher ones are usually too high: 11 moved by a mean of 12% (39% at worst), mostly downwards. The RPA, at r²SCAN's structures, differed from 113 full shells' barriers by a mean of 4%, and VASP's r²SCAN from 14 barriers by 1%. In cells four times as large, 9 barriers at charge +1 moved by a mean of 1.4%, and 3 other saddles weren't found again. Real films have rarer and deeper traps, and other defects, than a few small cells do.", "film_alone": {"atoms_in_a_cell": {"N": 20, "O": 50, "Si": 40}, "density_g_per_cm3": 2.5, "r²SCAN_permittivity_at_Γ_as_a_median_of_three_cells": {"static": 4.71, "optical": 2.55}, "gap_at_Γ_eV": {"r²SCAN": 4.7, "r²SCAN+rVV10": 4.6, "PBEsol": 4.09, "HSE06": 5.65, "DD-PBE0": 7.7}}, "definitions": "A cell's barrier is the highest top on the lowest chain of hops found that takes the guest from its lowest site to a site at least 10 Å away, and counts from the lowest site. The search, in r²SCAN, pulled the guest from the low sites in many directions, ran elastic bands between some of them, converged the saddles that mattered, and relaxed to both sides of each. The other methods were run only at the first site and r²SCAN's one or two highest tops, so they can miss their own highest. It's that atom's own barrier, with no field and no other defect. The charge is the whole cell's, and the barrier has no correction for its images. The film's strain energy is that of its atoms as they stand, with the guest taken away, over the untouched film. Its lasting change compares the last site with the first, each emptied and relaxed. Two of the film's atoms count as bonded up to 0.33 Å over their covalent radii's sum, unless both are Si, Ge, B or P and they share two or more N, O or C neighbours. A bond is listed as broken or made only if their distance also changes by over 0.5 Å, and a metal's contacts with metals, Si or Ge aren't listed.", "this_charge's_mean_energy_over_the_stablest_at_mid-gap_eV": {"r²SCAN": 0.0, "HSE06": 0.0}, "mean_barrier_eV": {"r²SCAN": 4.02, "r²SCAN+rVV10": 4.0, "PBEsol": 3.88, "HSE06": 4.15, "DD-PBE0": 4.36}, "methods_spread_percent_of_r²SCAN's": 12, "methods_agree_on_the_cells'_order": true, "rates": {"about": "log₁₀ of the rate a second of such a move, from each method's mean barrier, with an assumed prefactor of 10¹³ a second, no field, and the film and the charge unchanged. An error of 0.2 eV is 1.5 powers of ten at 400 °C.", "100 °C": {"r²SCAN": -41.3, "r²SCAN+rVV10": -41.0, "PBEsol": -39.4, "HSE06": -43.1, "DD-PBE0": -45.9, "r²SCAN's_slowest_and_fastest_cells": [-59.5, -23.1]}, "400 °C": {"r²SCAN": -17.1, "r²SCAN+rVV10": -16.9, "PBEsol": -16.0, "HSE06": -18.1, "DD-PBE0": -19.6, "r²SCAN's_slowest_and_fastest_cells": [-27.2, -7.0]}}, "by_cell": {"cell 1": {"search": "11 paths that a learned potential proposed, 704 pulls (232 of them drawing together atoms of the film that had lost a bond) and 20 bands met 282 sites and 82 converged saddles, in 26,670 force calls, of which the last 3,838 gained little or nothing.", "barrier_eV": {"r²SCAN": 2.68, "r²SCAN+rVV10": 2.64, "PBEsol": 2.67, "HSE06": 2.95, "DD-PBE0": 3.23}, "r²SCAN": {"lowest_site": {"film's_bonds_changed": {"broken": {"Si–N": 2, "Si–O": 2}, "made": {"Si–N": 1, "Si–O": 1}}, "neighbours_Å": "O 1.91, O 1.95, N 2.06, N 2.22", "guest's_Bader_charge_e": 2.47, "cell's_moment_μB": 1.0, "guest's_Hirshfeld_moment_μB": 0.2, "highest_filled_level": {"over_the_film's_valence_edge_eV": 1.92, "share_on_the_guest": 0.15}, "lowest_empty_level": {"over_the_film's_valence_edge_eV": 3.52, "share_on_the_guest": 0.21}, "film's_strain_energy_eV": 10.65}, "highest_top": {"distance_from_the_lowest_site_Å": 6.9, "film's_bonds_changed_since_then": {"broken": {"Si–N": 3, "Si–O": 2}, "made": {"Si–N": 1, "Si–O": 2}}, "neighbours_Å": "N 1.92, O 1.94, O 2.16, O 2.20, O 2.33, O 2.36, O 2.86", "cell's_moment_μB": 1.0, "guest's_Hirshfeld_moment_μB": 0.08, "highest_filled_level": {"over_the_film's_valence_edge_eV": 0.95, "share_on_the_guest": 0.06}, "lowest_empty_level": {"over_the_film's_valence_edge_eV": 2.05, "share_on_the_guest": 0.11}, "film's_strain_energy_eV": 12.63, "atoms_within_3.6_Å_of_the_guest_xyz": "N 1.28 0.74 1.22; O 0.69 0.98 -1.53; O 1.72 -1.14 -0.65; O -0.56 -2.13 0.10; O -1.12 0.80 1.88; O -2.05 1.06 -0.49; Si 2.17 0.23 -1.66; O -0.60 -1.40 -2.42; Si -2.55 0.93 1.08; Si -0.44 -2.74 -1.50; Si 1.54 2.39 1.54; Si -0.04 1.63 2.96; Si -0.83 -2.95 1.58; O -3.30 -0.47 1.25; Si -2.19 2.25 -1.71"}, "hops": [{"neighbours_at_the_top_Å": "O 1.87, O 1.99, N 2.06, O 2.23, O 2.33", "neighbours_there_Å": "O 1.89, O 1.96, N 2.05, O 2.21, O 2.31, Si 2.81", "guest_moves_Å": 1.4, "film's_largest_move_Å": 4.2, "lesser_sites_passed": 2}, {"neighbours_at_the_top_Å": "O 1.96, N 2.00, O 2.58, N 2.80, O 2.89", "neighbours_there_Å": "N 1.98, O 2.05, N 2.12", "guest_moves_Å": 2.5, "film's_largest_move_Å": 1.0, "lesser_sites_passed": 2}, {"neighbours_at_the_top_Å": "N 2.05, N 2.36, O 2.45", "guest_moves_Å": 2.4, "film's_largest_move_Å": 1.4, "lesser_sites_passed": 6}, {"neighbours_at_the_top_Å": "O 1.97, N 2.06, O 2.21, O 2.22, O 2.23, N 2.54, O 2.82", "neighbours_there_Å": "O 1.93, N 1.99, O 2.09, O 2.23, O 2.33, O 2.48", "guest_moves_Å": 4.3, "film's_largest_move_Å": 1.8, "lesser_sites_passed": 5}, {"neighbours_at_the_top_Å": "N 1.92, O 1.94, O 2.16, O 2.20, O 2.33, O 2.36, O 2.86", "neighbours_there_Å": "O 2.00, O 2.07, N 2.08, O 2.14, O 2.36, O 2.45, Si 2.69", "guest_moves_Å": 0.8, "film's_largest_move_Å": 1.6, "lesser_sites_passed": 3}, {"neighbours_there_Å": "O 1.84, O 2.37, O 2.39, N 2.41", "guest_moves_Å": 5.3, "film's_largest_move_Å": 0.9, "lesser_sites_passed": 4}], "film's_bonds_changed_at_the_end": {"broken": {"Si–N": 2, "Si–O": 2}, "made": {"Si–N": 2, "Si–O": 2}}, "lasting_change_in_the_film_eV": -2.31}}, "cell 2": {"search": "7 paths that a learned potential proposed, 811 pulls (325 of them drawing together atoms of the film that had lost a bond) and 12 bands met 288 sites and 50 converged saddles, in 27,861 force calls, of which the last 14,154 gained little or nothing.", "barrier_eV": {"r²SCAN": 5.37, "r²SCAN+rVV10": 5.36, "PBEsol": 5.09, "HSE06": 5.35, "DD-PBE0": 5.5}, "r²SCAN": {"lowest_site": {"film's_bonds_changed": {"broken": {"Si–N": 1, "Si–O": 1}}, "neighbours_Å": "O 1.89, N 2.08, O 2.29, O 2.47, Si 2.70, N 2.95", "guest's_Bader_charge_e": 2.33, "cell's_moment_μB": 1.0, "lowest_empty_level": {"over_the_film's_valence_edge_eV": 2.8, "share_on_the_guest": 0.49}, "film's_strain_energy_eV": 7.49}, "highest_top": {"distance_from_the_lowest_site_Å": 8.4, "film's_bonds_changed_since_then": {"made": {"Si–N": 1, "Si–O": 1}}, "neighbours_Å": "O 2.12, O 2.20, O 2.27, O 2.64", "guest's_Bader_charge_e": 1.24, "cell's_moment_μB": 1.0, "guest's_Hirshfeld_moment_μB": 0.6, "highest_filled_level": {"over_the_film's_valence_edge_eV": 2.05, "share_on_the_guest": 0.65}, "lowest_empty_level": {"over_the_film's_valence_edge_eV": 3.41, "share_on_the_guest": 0.52}, "film's_strain_energy_eV": 1.48}, "hops": [{"top_eV": 1.85, "neighbours_at_the_top_Å": "O 1.89, N 2.04, O 2.19, O 2.53", "next_site_eV": 0.45, "guest_moves_Å": 2.2, "film's_largest_move_Å": 0.7}, {"top_eV": 4.04, "neighbours_at_the_top_Å": "O 1.89, N 2.04, O 2.26, O 2.32, O 2.44, O 2.55, O 2.96", "next_site_eV": 2.2, "guest_moves_Å": 0.1, "film's_largest_move_Å": 1.7, "lesser_sites_passed": 2}, {"top_eV": 3.24, "next_site_eV": 1.47, "neighbours_there_Å": "O 2.02, N 2.12, O 2.23, O 2.48, O 2.69, Si 2.74", "guest_moves_Å": 0.5, "film's_largest_move_Å": 1.4, "lesser_sites_passed": 1}, {"top_eV": 4.95, "neighbours_at_the_top_Å": "O 2.16, O 2.27, O 2.29, O 2.29, N 2.38, O 2.42", "next_site_eV": 3.8, "neighbours_there_Å": "O 1.99, O 2.25, O 2.33, O 2.48, N 2.51, Si 2.59, O 2.83", "guest_moves_Å": 4.7, "film's_largest_move_Å": 1.3, "lesser_sites_passed": 8}, {"top_eV": 4.73, "neighbours_at_the_top_Å": "O 1.90, O 2.26, Si 2.60, O 2.70, O 2.85, O 2.87", "next_site_eV": 3.96, "neighbours_there_Å": "O 1.88, O 2.19, O 2.32, O 2.48", "guest_moves_Å": 2.7, "film's_largest_move_Å": 1.1}, {"top_eV": 5.37, "neighbours_at_the_top_Å": "O 2.12, O 2.20, O 2.27, O 2.64", "next_site_eV": 3.74, "neighbours_there_Å": "O 1.95, N 2.34, O 2.41, Si 2.67", "guest_moves_Å": 2.8, "film's_largest_move_Å": 1.3, "lesser_sites_passed": 3}], "film's_bonds_changed_at_the_end": {"broken": {"Si–O": 1}, "made": {"Si–N": 1, "Si–O": 1}}, "lasting_change_in_the_film_eV": 0.0}}}, "doubts": ["Some of these results are doubtful; see the notes after them."], "notes_on_the_results": {"doubts": ["In the single step over the highest top in cell 1, one of the film's atoms moves 1.1 Å, and the guest only 0.2 Å. That may be what frees the guest, or a lower chain may avoid it.", "At the lowest site in cell 2, in r²SCAN, r²SCAN+rVV10, PBEsol, HSE06 and DD-PBE0, much of the spin lies in the film, away from the guest."]}, "run_times": ["further relaxations at one charge, in r²SCAN at the searches' cutoff, in our DFT code, 2 runs (111 atoms): 115 to 146 s each on one H100.", "a stretch of the search for hops, in r²SCAN at the searches' cutoff, in our DFT code, 6 runs (111 atoms): 720 to 4,219 s each on one H100.", "searches for saddles and their ends with a learned potential, and not DFT, 4 runs (111 atoms): 660 to 816 s each on one shared H100.", "saddles from proposed paths, in r²SCAN at the searches' cutoff, in our DFT code, 2 runs (111 atoms): 223 to 730 s each on one H100.", "single points in r²SCAN, with the search for lower states, in our DFT code, 7 runs (110 to 111 atoms): 147 to 767 s each on 8 vCPUs (AMD EPYC 9755).", "single points in r²SCAN, then r²SCAN+rVV10, then PBEsol, with the search for lower states, in our DFT code, 5 runs (111 atoms): 192 to 282 s each on 8 vCPUs (AMD EPYC 9755).", "single points in HSE06, then DD-PBE0, with the search for lower states, in our DFT code, 5 runs (111 atoms): 23 to 47 s each on one H100.", "relaxations of the film with the guest taken out, in r²SCAN at the searches' cutoff, in our DFT code, 2 runs (110 atoms): 240 to 417 s each on 4 vCPUs (AMD EPYC 9755)."]}